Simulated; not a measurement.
{"formula": "LaAg4In2", "space_group": "I4/mmm", "property": "plasma frequency and Fermi velocity", "method": {"name": "r²SCAN", "program": "The DFT code and BoltzTraP2 26.3.1", "known_error": "In our tests on 28 metals, its plasma frequencies missed the measured ones by 13% in the median and were mostly too high, most of all in the magnets Fe and FeSn, at 1.7 and 2.6 times the measured."}, "notes": ["BoltzTraP2 interpolated the bands from 876 irreducible k-points. The sums over the Fermi surface are at 300 K, without spin–orbit coupling. The plasma frequency is Drude's, unscreened. All electrons are taken to have one mean free path λ, which isn't calculated. Correlations that make electrons heavier are left out."], "structure": {"cell": {"a": 7.22, "c": 5.737}, "sites": [["La", "2a", 0, 0, 0], ["Ag", "8h", 0.3081, 0.3081, 0], ["In", "4d", 0, 0.5, 0.25]], "relaxed_in": "r²SCAN", "starting_structure": "a calculated one from the Alexandria database"}, "values": {"plasma_frequency_eV": 4.3, "rms_fermi_velocity_1e5_m_per_s": 6.34, "resistivity_times_mean_free_path_1e-16_ohm_m2": 18.0, "lowest_plasma_frequency_eV": 4.17, "highest_plasma_frequency_eV": 4.56, "resistivity_times_mean_free_path_along_best_axis_1e-16_ohm_m2": 16.2, "resistivity_times_mean_free_path_along_worst_axis_1e-16_ohm_m2": 19.0}, "ground_state": {"method": "r²SCAN", "program": "dft", "energy_above_hull_meV_per_atom": 35, "magnetic_order": "none"}, "notes_on_the_results": {"notes": ["The plasma frequency is 4.17 eV in the ab plane and 4.56 along c, with a root mean square of 4.30. On their own k-mesh, these sums have 0.38 states per eV and atom at the Fermi level.", "The resistivity times λ is 19.0 × 10⁻¹⁶ Ω m² in the ab plane and 16.2 along c, with a harmonic mean of 18.0."]}, "run_times": {"this_property": ["r²SCAN single point with band energies, 2 runs (7 atoms, 7×7×7 k-mesh): 13 s (bands at 59 k-points) and 19 s (bands at 138 k-points) on 4 vCPUs (AMD EPYC).", "r²SCAN single point with band energies, 5 runs (7 atoms, 7×7×7 k-mesh): from 10 s (bands at 349 k-points) to 22 s (bands at 876 k-points) on 16 vCPUs (AMD EPYC), summing to 76 s.", "BoltzTraP2, band interpolation and Boltzmann transport, 4 runs (7 atoms, 5 bands): from 6 s (59 irreducible k-points) to 11 s (876 irreducible k-points) on 4 vCPUs (Intel Xeon), summing to 34 s.", "Together these used 25 vCPU-minutes."]}}